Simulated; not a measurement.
{"film": "amorphous In–Zn oxide (In:Zn = 2:1)", "defect": "one added H", "series": "Added H atoms in amorphous In–Zn oxide (In:Zn = 2:1), from site to site", "method": "Plane-wave PAW DFT in our DFT code, at the one k-point (¼, ¼, ¼) and at the film's own fixed lattice. r²SCAN found the structures, with the middle of a smooth cutoff at 330 eV in the searches and then at 540 eV. HSE06, DD-PBE0 and HISS are single points at those structures, at 510 eV. DD-PBE0 has 1/ε∞ = 0.246 of exact exchange, by the film's calculated ε∞, and HISS is a double range-separated hybrid. An even number of electrons was relaxed without spin, and then tested for a lower magnetic state in r²SCAN, but in the hybrids only at saddles with a narrow gap. \"HSE06, relaxed\" is no single point, but has each structure converged again in HSE06. At each charge DFT relaxed starting structures about the site, and for a full shell that stayed there a learned potential proposed more. The lowest form at the site was taken, which needn't be the lowest in the cell. Where hops were searched, it then settled, step by step, into any lower minimum that it reaches with its electrons kept, either over less than 0.2 eV or, if that minimum is no hop away, by a way no higher than its lowest hop. Values are for the settled form unless they say otherwise. H was searched throughout one sphere, of radius 3.5 Å about an O, so its forms lie at different places. At +1 it's a hydroxyl. At −1 it was searched as H⁻ on metal, and separately as a hydroxyl beside two electrons that metals trap within 4.2 Å of the H, and a level takes the lower of those in each method unless it says otherwise. That second search mostly began by drawing two metals together as the O between them made way. It had no learned potential, hops or settling, so how fast its form arises is unknown, and charge 0 wasn't started from it. A formation energy has the Fermi level at the conduction edge, counts O from ½O₂ and H from ½H₂ at rest, and has Kumagai and Oba's correction for a charge's images. A level (q/q′) is the Fermi level at which those charges tie. Levels are counted from the same method's conduction edge in the perfect cell, with its atoms at rest, so a negative one is in the gap and a positive one in the band. That edge is at Γ, from a 2×2×2 mesh. Electrons that spread over more than a quarter of the atoms are the band's, and give no value. Atoms' shares and charges, lengths and harmonic wavenumbers are r²SCAN's. A free energy adds the ideal gas and three modes for each atom that comes or goes, and no other change in the film's vibrations or edges. To see whether the glass itself had relaxed, each full shell's form was undone, with any missing O put back in the best of up to 25 holes. A form one hop away wasn't, and may include such a gain. It's the end of one of the lowest few hops, and others may end lower. In, Ga and Zn count as bonded to O within 2.65, 2.35 and 2.5 Å, and to H within 2.45, 2.2 and 2.25. A bond to O is broken or made if it passes that by 0.15 Å on both sides. Coordinates are in Å from the O, the vacant site, the H or the middle of two H.", "film's_making": "The film is modelled by 8 cubic, periodic and stoichiometric cells of 168 atoms, with no surface and no hydrogen of their own. A learned potential cooled each from a melt, at 30 K/ps from 1,900 to 700 K, at no pressure. Most compositions were cooled more slowly, but those like this one then tend to crystallise. r²SCAN relaxed the cells to zero pressure, though a cube keeps a shear stress of about 1 GPa, and aged them: it put a vacancy (neutral, and +2) or a proton at each O, or a hydride beside each metal atom, relaxed, undid that and relaxed again, and kept any form that was over 0.04 eV lower with no O–O or metal–metal bond. A wider search can still find lower ones. A sputtered or ALD film isn't made so, and its structure may differ.", "known_errors": "At 34 sites r²SCAN's search was repeated with twice the effort and another seed. Of their 60 forms, 49 kept their energy within 0.05 eV. Seven came out lower, by up to 0.4 eV (about 30% of r²SCAN's gap), and four higher, by up to 0.75. Forms in five compositions were relaxed again in cells eight times as large, in r²SCAN at the lower cutoff and with no new search. Some bare vacancies then gave their electrons to the band, and fell by 0.4 to 1.5 eV (30% of r²SCAN's gap or more), so the small cell can hold forms that a film wouldn't. They were all three neutral ones whose filled level lay within 0.3 eV of the conduction edge, three of 13 from there to 0.7, and seven of nine at +1 within 0.6, but none of 13 deeper forms. With electrons kept at the defect, 39 levels moved by 0.05 eV (root mean square; 4% of that gap), and 81 formation energies by 0.06, but 20 others, in which more than five atoms move over 0.5 Å, by 0.18 (15%). At the same structures, 16 r²SCAN levels differed in VASP by 0.04 eV, and 40 formation energies by 0.07 (root mean squares; 3 and 5% of the gap). From each method's conduction edge, 29 levels lay on average 0.57 eV higher in r²SCAN than in the RPA with G₀W₀'s edge, and 0.40 higher in HSE06 (19 and 14% of G₀W₀'s gap). DD-PBE0's and HISS's differed from the RPA's by 2 and 5% of it (root mean squares), though their gaps are 17% wider. Those tests were made before the hydroxyl was searched at −1. With about twice the starts its energy stayed within 0.05 eV at 17 of 24 sites, fell at six, by up to 0.3 eV (about 25% of r²SCAN's gap), and rose at one, by 0.4. A site then also starts from the whole cell's other minima, which lowered about one in eight, by a median of 0.3 eV and up to 1.2. Others may be missed by as much. In cells eight times as large, 20 forms with two electrons trapped beside one H were relaxed again too. Five of the nine whose filled level lay over r²SCAN's conduction edge or within 0.3 eV of it gave them to the band, but none of 11 deeper ones. With their electrons kept, their levels moved by 0.05 eV (root mean square; 3% of r²SCAN's gap). With the hydroxyl, 13 r²SCAN levels differed in VASP by 0.02 eV (2% of the gap), and 11 lay on average 0.57 eV over the RPA's, HSE06's 0.36 over, DD-PBE0's 0.04 under and HISS's 0.06 over (19, 12, 1 and 2% of G₀W₀'s gap). The correction for images puts its whole charge at the H, which by a model of two point charges lowers its level by about 0.02 eV.", "lab_check": "We found no measured thermodynamic level or formation energy of this defect in an amorphous film, so those and their trends with composition are unchecked. r²SCAN and HSE06 make H a shallow donor in crystalline ZnO, In₂O₃ and β-Ga₂O₃, as H or muonium is observed to be, while DD-PBE0 and HISS put its (+1/−1) level 0.3 eV under β-Ga₂O₃'s conduction edge. In dense amorphous InGaZnO₄ each method makes the lowest H⁺ stabler than the lowest H⁻ up to the conduction edge, in all eight cells, and in HSE06 no neutral atom was stable at any of 58 sites, as measured carriers and muons imply. A hydroxyl beside two trapped electrons, which was searched after that check, is stabler than the cell's lowest H⁺ at the edge in one of them in DD-PBE0 and HISS, and in none in r²SCAN or HSE06. With no bar set, H⁻'s filled level there (at the 50 or so sites where it stood out from the valence band) was on average 27% shallower in HSE06 than a measured state that grows with H but may be OH's, and 3 to 6% deeper in HISS and DD-PBE0. Five of hydrogen's harmonic wavenumbers in crystalline ZnO and In₂O₃ were 5.3% from measured ones in r²SCAN (root mean square, with the stretches' anharmonicity taken out), which just misses our bar of 5%. HSE06's gap of amorphous InGaZnO₄ is 21% under measured ones, and DD-PBE0's and HISS's are 8 to 9% over.", "cell": {"atoms": "In48 Zn24 O96", "side_Å": 13.0, "film's_density_g/cm³": 6.48}, "site": "cell 2, site 93, an O that was chosen at random, apart from its cell's others", "cell's_gap_eV": {"r²SCAN": 0.71}, "calculated_static_permittivity_in_the_correction": 14.2, "charges": [{"charge": "+1", "starting_structures": "53, of which 15 went to another place or bonding", "hydrogen_is": "a hydroxyl", "hydrogen": [{"nearest_O_Å": 0.991, "next_O_Å": 1.77, "between_those_O_Å": 2.73, "nearest_O's_metals": "In at 2.17 Å (5 O), In at 2.19 Å (6 O)", "Bader_charge_e": 0.6}], "from_the_chosen_site_Å": 1.85, "film's_change": {"furthest_move": "In by 0.93 Å", "move_over_0.5_Å": "1 In and 1 O", "bonds_broken": "2 In–O", "bonds_made": "1 In–O"}, "atoms_within_3.5_Å_xyz": "H 0.00 0.00 0.00; O 0.44 -0.87 -0.19; O -1.26 1.18 0.40; In -1.52 -1.79 -0.34; O 1.01 0.41 2.22; In 2.17 -1.03 1.15; In 0.16 2.38 1.48; O -2.06 -1.27 1.56; In 1.99 1.44 -1.57; O 0.05 1.81 -2.32; O 1.70 2.58 0.14; O -2.07 -0.84 -2.21; In -1.59 2.56 -1.26; In -0.60 -0.80 3.13; In -2.94 0.63 1.55; O 2.18 -0.51 -2.54; O 3.44 0.34 -0.18", "H's_wavenumbers_cm⁻¹": [3225, 1136, 807], "formation_energy_eV": {"r²SCAN": -1.23}, "of_which_the_images'_correction_in_r²SCAN_eV": 0.09, "to_add_for_a_free_energy_eV": {"for its H, against 0.05 bar of H₂": {"100 °C": 0.44}}}, {"charge": "0", "searched_without": "any start from the hydroxyl beside trapped electrons, which with one electron may be a form too, and the lowest", "starting_structures": "2, of which 2 gave electrons to the conduction band", "no_form": "r²SCAN found none here, and the hybrids weren't tried."}, {"charge": "−1", "searched_as": "H⁻ on metal", "starting_structures": "45, of which 4 went to another place or bonding and 18 gave electrons to the conduction band", "hydrogen_is": "H on metal", "hydrogen": [{"nearest_O_Å": 2.458, "its_metals": "In at 1.91 Å (5 O), In at 1.92 Å (5 O)", "Bader_charge_e": -0.42}], "from_the_chosen_site_Å": 3.32, "film's_change": {"furthest_move": "O by 0.75 Å", "move_over_0.5_Å": "1 O", "bonds_made": "1 In–O"}, "atoms_within_3.5_Å_xyz": "H 0.00 0.00 0.00; In -0.84 1.02 -1.38; In 1.85 0.48 0.16; O -1.72 1.66 0.57; O 1.28 1.01 -1.91; O 1.20 0.29 2.19; O -1.72 -1.09 -1.66; O 0.54 -2.58 0.75; O 2.40 -1.27 -1.02; In -0.54 -2.74 -0.98; In 0.13 2.09 2.23; O 1.73 2.64 0.91; O -0.30 3.19 -0.97; In -3.04 0.36 1.39; O -2.21 -1.17 2.41", "H's_wavenumbers_cm⁻¹": [1321, 1121, 689], "highest_filled_Kohn–Sham_level_with_over_8%_on_H,_where_near_or_over_the_valence_edge_eV": {"r²SCAN": -0.43}, "formation_energy_eV": {"r²SCAN": 1.78}, "of_which_the_images'_correction_in_r²SCAN_eV": 0.1, "to_add_for_a_free_energy_eV": {"for its H, against 0.05 bar of H₂": {"100 °C": 0.31, "250 °C": 0.43}}}, {"charge": "−1", "searched_as": "a hydroxyl beside two trapped electrons", "starting_structures": "96, of which 83 gave electrons to the conduction band and 7 went to another place or bonding. The structure given was relaxed from a minimum of another search in this cell", "hydrogen_is": "a hydroxyl", "hydrogen": [{"nearest_O_Å": 0.988, "next_O_Å": 1.75, "between_those_O_Å": 2.73, "nearest_O's_metals": "In at 2.21 Å (5 O), In at 2.28 Å (6 O), In at 2.34 Å (6 O)", "Bader_charge_e": 0.6}], "trapped_electrons": {"of_the_highest_filled_level": "In with 5 O has 18% (and gains 0.61 e), In with 5 O has 11% (and gains 0.38 e)", "closest_of_those_metals": "In–In at 3.01 Å, against 3.53 in the perfect film"}, "from_the_chosen_site_Å": 2.98, "film's_change": {"furthest_move": "O by 3.03 Å", "move_over_0.5_Å": "4 O", "bonds_broken": "4 In–O and 1 Zn–O", "bonds_made": "3 In–O and 3 Zn–O"}, "atoms_within_3.5_Å_xyz": "H 0.00 0.00 0.00; O -0.77 -0.62 0.06; O 1.39 1.05 0.10; In 0.20 1.77 1.63; In 0.47 -2.58 -0.23; O 2.04 -1.27 -1.10; In 1.50 0.80 -2.07; In -2.04 -1.12 -1.76; In -2.40 -0.84 1.54; O 1.61 -2.02 1.55; In 2.95 -0.43 0.67; O -0.42 -0.49 -2.99; O -1.26 2.93 0.21; O 1.07 0.63 3.19; Zn 0.70 -1.29 3.15", "H's_wavenumbers_cm⁻¹": [3206, 1092, 812], "trapped_electrons'_Kohn–Sham_level_eV": {"r²SCAN": 0.17}, "formation_energy_eV": {"r²SCAN": 2.26}, "of_which_the_images'_correction_in_r²SCAN_eV": 0.05, "to_add_for_a_free_energy_eV": {"for its H, against 0.05 bar of H₂": {"100 °C": 0.43}}, "relaxed_at_+1,_in_r²SCAN_at_the_lower_cutoff": {"over_the_form_given_at_+1_eV": 2.59, "film's_furthest_atom_from_its_first_place_Å": 3.02}}], "level_(+1/−1)_from_the_conduction_edge_eV": {"r²SCAN": 1.5}, "that_level_with_each_form_at_−1_eV": {"searched as H⁻ on metal": {"r²SCAN": 1.5}, "searched as a hydroxyl beside two trapped electrons": {"r²SCAN": 1.74}}, "stable_charge_at_the_conduction_edge,_before_any_hop": {"r²SCAN": "+1"}, "those_methods_agree_on_it": true, "notes": ["In the first form at −1, relaxing in HSE06 led to another structure, with a move of 0.6 Å, so that has no value.", "HSE06's relaxation of the perfect film moved an atom by 0.8 Å, so its formation energies may include a change of the film's own.", "In the second form at −1, in r²SCAN and HSE06, the highest filled level lies over the conduction edge or within 0.3 eV of it, so in a larger cell the band may take its electrons.", "In the second form at −1, the film doesn't go back once the defect is undone, but in r²SCAN stays 1.80 eV over where it began."], "note_on_the_runs": "A run of rough relaxations has up to four, with the time of all and the steps of the longest.", "run_times": ["rough r²SCAN relaxations of a search, in our DFT code, 56 runs (168 to 169 atoms): 47 to 2,252 s each on 4 vCPUs (AMD EPYC, Intel Xeon).", "relaxations with a learned potential, and not DFT, 2 runs (169 atoms): 7 to 8 s each on one shared H100.", "r²SCAN relaxation and single point, in our DFT code, 6 runs (168 to 169 atoms): 155 to 222 s each on 8 vCPUs (AMD EPYC).", "single points in HSE06, DD-PBE0, HISS, with the search for lower states, in our DFT code, 3 runs (168 to 169 atoms): 36 to 50 s each on one H200.", "HSE06 relaxation and single point, in our DFT code, 3 runs (168 to 169 atoms): 21 to 26 s each on one H200.", "r²SCAN force constants by finite differences, in our DFT code, 3 runs (169 atoms): 179 to 413 s each on 8 vCPUs (AMD EPYC).", "rough r²SCAN relaxations of a search, in our DFT code, 2 runs (169 atoms): 69 to 264 s each on 8 vCPUs (AMD EPYC).", "the molecule H₂ in each method, in our DFT code (2 atoms): 141 s on 8 vCPUs (AMD EPYC).", "single points in HSE06, DD-PBE0, HISS, with the search for lower states, in our DFT code (169 atoms): 58 s on one H100.", "HSE06 relaxation and single point, in our DFT code (169 atoms): 27 s on one H100.", "single points in r²SCAN, HSE06, DD-PBE0, HISS, with the search for lower states, in our DFT code (168 atoms): 145 s on one H200.", "single points in HSE06, with the search for lower states, in our DFT code (168 atoms): 40 s on one H200."]}